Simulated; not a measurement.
{"formula": "ScRhIn4Ga", "space_group": "P4/mmm", "property": "plasma frequency and Fermi velocity", "method": {"name": "r²SCAN", "program": "The DFT code and BoltzTraP2 26.3.1", "known_error": "In our tests on 28 metals, its plasma frequencies missed the measured ones by 13% in the median and were mostly too high, most of all in the magnets Fe and FeSn, at 1.7 and 2.6 times the measured."}, "notes": ["BoltzTraP2 interpolated the bands from 147 irreducible k-points. The sums over the Fermi surface are at 300 K, without spin–orbit coupling. The plasma frequency is Drude's, unscreened. All electrons are taken to have one mean free path λ, which isn't calculated. Correlations that make electrons heavier are left out."], "structure": {"cell": {"a": 4.506, "c": 7.186}, "sites": [["Sc", "1a", 0, 0, 0], ["Rh", "1b", 0, 0, 0.5], ["In", "4i", 0, 0.5, 0.2895], ["Ga", "1c", 0.5, 0.5, 0]], "relaxed_in": "r²SCAN", "starting_structure": "a calculated one from the Open Quantum Materials Database"}, "values": {"plasma_frequency_eV": 4.91, "rms_fermi_velocity_1e5_m_per_s": 7.49, "resistivity_times_mean_free_path_1e-16_ohm_m2": 16.1, "lowest_plasma_frequency_eV": 4.12, "highest_plasma_frequency_eV": 5.26, "resistivity_times_mean_free_path_along_best_axis_1e-16_ohm_m2": 14.3, "resistivity_times_mean_free_path_along_worst_axis_1e-16_ohm_m2": 21.7}, "ground_state": {"method": "r²SCAN", "program": "dft", "energy_above_hull_meV_per_atom": 41, "magnetic_order": "none"}, "notes_on_the_results": {"notes": ["The plasma frequency is 5.26 eV in the ab plane and 4.12 along c, with a root mean square of 4.91. On their own k-mesh, these sums have 0.34 states per eV and atom at the Fermi level.", "The resistivity times λ is 14.3 × 10⁻¹⁶ Ω m² in the ab plane and 21.7 along c, with a harmonic mean of 16.1."]}, "run_times": {"this_property": ["r²SCAN single point with band energies, 2 runs (7 atoms, 294 k-points): 13 s (bands at 63 k-points) and 14 s (bands at 147 k-points) on 4 vCPUs (AMD EPYC).", "r²SCAN single point with band energies (7 atoms, 294 k-points, bands at 320 k-points): 10 s on 16 vCPUs (AMD EPYC).", "BoltzTraP2, band interpolation and Boltzmann transport, 2 runs (7 atoms, 5 bands): 7 s (63 irreducible k-points) and 7 s (147 irreducible k-points) on 4 vCPUs (AMD EPYC).", "Together these used 5.4 vCPU-minutes."]}}